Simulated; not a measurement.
{"formula": "La2MnCrO6", "space_group": "P-1", "property": "altermagnetism and spin splitting", "method": {"name": "r²SCAN+U (U = 1.7 eV on Mn and 1 eV on Cr)", "program": "dft", "known_error": "Its classing of a given order agreed with a second analysis for all 137 antiferromagnets in our tests, so it is as sure as the calculated order and structure."}, "notes": ["The remaining notes are on the crystal's structure and ground state.", "In our tests on oxides, the gap in r²SCAN with a U missed measured ones by 0.5 eV on average, and was about as often too wide as too narrow.", "r²SCAN+U can choose the wrong magnetic order, or give one to a crystal that really has none."], "values": {"is_altermagnet": false, "largest_spin_moment_within_a_sphere_μB": 3.28}, "structure": {"cell": {"a": 5.601, "b": 5.612, "c": 7.663, "alpha": 89.51, "beta": 89.57, "gamma": 86.42}, "sites": [["La", "2i", 0.0038, 0.5322, 0.2506], ["La", "2i", 0.4914, 0.0295, 0.2496], ["Mn", "1a", 0, 0, 0], ["Mn", "1h", 0.5, 0.5, 0.5], ["Cr", "1b", 0, 0, 0.5], ["Cr", "1e", 0.5, 0.5, 0], ["O", "2i", 0.0746, 0.013, 0.7537], ["O", "2i", 0.2085, 0.2673, 0.4604], ["O", "2i", 0.2306, 0.2941, 0.0388], ["O", "2i", 0.2792, 0.7878, 0.0393], ["O", "2i", 0.2836, 0.7759, 0.4593], ["O", "2i", 0.4269, 0.5158, 0.7461]], "relaxed_in": "r²SCAN+U (U = 1.7 eV on Mn and 1 eV on Cr)", "starting_structure": "a calculated one from the Materials Project"}, "ground_state": {"method": "r²SCAN+U", "program": "dft", "energy_above_hull_meV_per_atom": 20, "magnetic_order": "antiferromagnetic"}, "notes_on_the_results": {"notes": ["In the calculated order, spins are opposed in all of the Cr1–Mn1 pairs at 3.83 Å and in all of the Cr2–Mn2 pairs at 3.83 Å. An element's sites are numbered as they come in the structure. The real crystal's pattern can be another.", "It isn't an altermagnet, since a translation takes one spin's atoms to the other's, which makes the two spins' bands the same at every k-point. None of the orders that were searched is one."]}}